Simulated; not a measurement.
{"formula": "Mg2Pd5Cu", "space_group": "Pbam", "property": "electric field gradients and quadrupole couplings", "method": {"name": "r²SCAN", "program": "our DFT code", "known_error": "In our tests on 74 crystals, 83 quadrupole couplings of various elements lay typically 10% from the measured ones, and within 25% four times in five, though small ones can be far off."}, "notes": ["The gradients are for atoms at rest. Vzz is the tensor's principal value of largest size. A coupling is the size of eQVzz/h, for the isotope's tabulated quadrupole moment Q (Stone, IAEA, INDC(NDS)-0833, 2021). A site's number counts its element's sites in the structure's order."], "caution": "Some of these results are doubtful; see the notes after them.", "structure": {"cell": {"a": 5.385, "b": 10.525, "c": 4.168}, "sites": [["Mg", "4g", 0.173, 0.1351, 0], ["Pd", "2b", 0, 0, 0.5], ["Pd", "4g", 0.1778, 0.3903, 0], ["Pd", "4h", 0.0969, 0.7422, 0.5], ["Cu", "2d", 0, 0.5, 0.5]], "relaxed_in": "r²SCAN", "starting_structure": "a calculated one from the Alexandria database"}, "values": {"sites": {"Mg": {"Vzz_1e21_V_per_m2": -0.22, "asymmetry": 0.85, "isotope": "25Mg", "quadrupole_coupling_size_MHz": 1.07, "highest_NQR_line_MHz": 0.29}, "Pd1": {"Vzz_1e21_V_per_m2": -6.14, "asymmetry": 0.05, "isotope": "105Pd", "quadrupole_coupling_size_MHz": 97.9, "highest_NQR_line_MHz": 29.4}, "Pd2": {"Vzz_1e21_V_per_m2": -5.29, "asymmetry": 0.15, "isotope": "105Pd", "quadrupole_coupling_size_MHz": 84.5, "highest_NQR_line_MHz": 25.2}, "Pd3": {"Vzz_1e21_V_per_m2": -4.45, "asymmetry": 0.11, "isotope": "105Pd", "quadrupole_coupling_size_MHz": 71.1, "highest_NQR_line_MHz": 21.3}, "Cu": {"Vzz_1e21_V_per_m2": 0.49, "asymmetry": 0.97, "Vzz_axis": "at 85° to its shortest bond (to Pd)", "isotope": "63Cu", "quadrupole_coupling_size_MHz": 2.6, "highest_NQR_line_MHz": 1.49}}}, "ground_state": {"method": "r²SCAN", "program": "our DFT code", "energy_above_hull_meV_per_atom": 14, "magnetic_order": "none"}, "notes_on_the_results": {"notes": ["At Cu, a coarser mesh of k-points changes the gradient by 7%.", "By Löwdin's projections, Cu's d orbitals hold 9.78 electrons, and dxy + dx²−y² − (dxz + dyz)/2 − dz² is −0.01, with z along the axis of Vzz. These counts move charge from anions to cations, so they compare only between sites with like neighbours, and to about 0.03 electron. A positive imbalance makes Vzz more positive, but uneven p orbitals, which aren't counted, often outweigh it.", "The gradient at Pd1, Pd2 and Pd3 is what is left of large parts that cancel. In our repeats of gradients over 0.3 × 10²¹ V/m² that passed our other checks, our DFT code's and VASP's sizes differed by over a quarter at 3 of 36 sites of Pd and 12 of 55 of Pt.", "At Mg, Pd1, Pd2 and Pd3, a coarser mesh of k-points may change the gradient by up to a quarter, or by 0.04 × 10²¹ V/m² where it is small.", "Where the asymmetry is near 1, Vzz's sign and axis say little."]}, "run_times": {"this_property": ["Our DFT code, r²SCAN single point with electric field gradients, 2 runs (16 atoms): 11 s (378 k-points) and 34 s (792 k-points) on 16 vCPUs.", "Our DFT code, r²SCAN single point (16 atoms, 378 k-points): 26 s on 16 vCPUs (AMD EPYC).", "Together these used 19 vCPU-minutes."]}}